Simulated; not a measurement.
{"formula": "In2GaCl3", "space_group": "P-1", "property": "electric field gradients and quadrupole couplings", "method": {"name": "r²SCAN+rVV10", "program": "dft", "known_error": "In our tests on 74 crystals, 83 quadrupole couplings of various elements lay typically 10% from the measured ones, and within 25% four times in five, though small ones can be far off."}, "notes": ["The gradients are for atoms at rest. Vzz is the tensor's principal value of largest size. A coupling is the size of eQVzz/h, for the isotope's tabulated quadrupole moment Q (Stone, IAEA, INDC(NDS)-0833, 2021). A site's number counts its element's sites in the structure's order.", "Spin–orbit coupling is left out, which can move the gradients at and beside In. In our tests it moved some heavy elements' by next to nothing, and Bi's in Bi₂Se₃ by over half.", "The remaining notes are on the crystal's structure and ground state.", "The gap of a halide in r²SCAN+rVV10 is typically 25 to 35% too narrow, by our tests."], "caution": "Some of these results are doubtful; see the notes after them.", "values": {"sites": {"In1": {"Vzz_1e21_V_per_m2": -6.23, "asymmetry": 0.76, "isotope": "115In", "quadrupole_coupling_size_MHz": 116, "highest_NQR_line_MHz": 18.5}, "In2": {"Vzz_1e21_V_per_m2": 4.93, "asymmetry": 0.9, "isotope": "115In", "quadrupole_coupling_size_MHz": 92.0, "highest_NQR_line_MHz": 14.3}, "Ga": {"Vzz_1e21_V_per_m2": -5.68, "asymmetry": 0.26, "isotope": "69Ga", "quadrupole_coupling_size_MHz": 23.5, "highest_NQR_line_MHz": 11.9}, "Cl1": {"Vzz_1e21_V_per_m2": 1.31, "asymmetry": 0.77, "Vzz_axis": "at 31° to its shortest bond (to Ga)", "isotope": "35Cl", "quadrupole_coupling_size_MHz": 2.6, "highest_NQR_line_MHz": 1.42}, "Cl2": {"Vzz_1e21_V_per_m2": 1.96, "asymmetry": 0.36, "Vzz_axis": "towards a neighbouring Ga", "isotope": "35Cl", "quadrupole_coupling_size_MHz": 3.88, "highest_NQR_line_MHz": 1.98}, "Cl3": {"Vzz_1e21_V_per_m2": 4.38, "asymmetry": 0.67, "Vzz_axis": "at 14° to its shortest bond (to Ga)", "isotope": "35Cl", "quadrupole_coupling_size_MHz": 8.66, "highest_NQR_line_MHz": 4.64}}}, "structure": {"cell": {"a": 6.06, "b": 7.613, "c": 7.67, "alpha": 100.92, "beta": 103.9, "gamma": 103.43}, "sites": [["In", "2i", 0.0898, 0.3146, 0.0288], ["In", "2i", 0.2598, 0.3371, 0.6455], ["Ga", "2i", 0.4214, 0.9506, 0.6869], ["Cl", "2i", 0.1229, 0.0711, 0.2607], ["Cl", "2i", 0.2565, 0.6029, 0.4185], ["Cl", "2i", 0.3901, 0.7523, 0.9186]], "relaxed_in": "r²SCAN+rVV10", "starting_structure": "a calculated one from the Alexandria database"}, "ground_state": {"method": "r²SCAN+rVV10", "program": "dft", "energy_above_hull_meV_per_atom": 76, "magnetic_order": "none"}, "notes_on_the_results": {"notes": ["By Löwdin's projections, Cl1's p orbital along the axis of Vzz holds 1.77 electrons, and the two across it 1.80 each on average; Cl2's p orbital along the axis of Vzz holds 1.77 electrons, and the two across it 1.81 each on average; Cl3's p orbital along the axis of Vzz holds 1.73 electrons, and the two across it 1.82 each on average. These counts move charge from anions to cations, so they compare only between sites with like neighbours, and to about 0.03 electron. In our tests an imbalance of under 0.2 electron followed the gradient poorly.", "Where the asymmetry is near 1, Vzz's sign and axis say little."]}, "run_times": {"this_property": ["r²SCAN+rVV10 single point with electric field gradients (12 atoms, 120 k-points): 25 s on 16 vCPUs (Intel Xeon).", "r²SCAN+rVV10 single point (12 atoms, 120 k-points): 25 s on 16 vCPUs (Intel Xeon).", "Together these used 13 vCPU-minutes."]}}